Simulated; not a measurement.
{"series": "Guests put into the same voids of amorphous Ru₇₀Ta₃₀, in which only the guest changes", "guest": "Na", "host": "amorphous Ru₇₀Ta₃₀", "what": "One extra Na atom, put in turn into each cell's roomiest void and the roomiest that lies 4.5 Å or more from that, and the lowest way that was found out of the place in which it comes to rest. That can be the site of a host atom, which it has pushed away. These are single hops, often uphill or with neighbours moving too, and not a path across the film.", "method": "Plane-wave PAW DFT in our DFT code, in neutral cells at the host's own lattice, with a Gaussian smearing of 0.1 eV and no vibrational terms. r²SCAN relaxed the atoms to about 0.025 eV/Å, and ran climbing-image elastic bands to 0.06, at the one k-point (¼, ¼, ¼) and without the program's default test that a top has only one unstable direction. Its energies are single points with a search for lower electronic states, on a shifted 2×2×2 mesh, with a smooth cutoff centred on 510 eV, and are extrapolated to no smearing. PBEsol and RPBE have the same structures, scaled to the host's volume in that functional, with no relaxation or search of their own, so a very low barrier can come out negative. They start from r²SCAN's state, or for a foreign guest from V to Ni afresh, with a moment on it.", "search": "The learned potential PET-MAD-S 1.6 let the guest fall, up to six times, to any lower state that it found within 2 Å or behind a barrier under 0.3 eV. It then pulled it in up to 16 directions until it rested in a well 2 Å or more away, and relaxed up to six of those paths. r²SCAN ran up to four of the lowest. From r²SCAN's start, another learned potential then made bands to up to 32 points around the guest, and r²SCAN ran up to three of the lowest. Where r²SCAN met a lower start, both searches proposed again from there, for up to six rounds in all. r²SCAN's lowest band from the last start that moves the guest 1.8 Å or more is given, with any that ends in a well preferred.", "definitions": "The solution energy is the cell's with the guest, less the host's and that of an atom of the guest's element. Where the host relaxed to a lower state once the guest was taken out, that state is the reference (host_settled_by_eV). The barrier is the path's top over its start, and the top over the element is the sum of those two. Any settling of the glass along the path counts in its top and end. An element's reference is its crystal, relaxed in each functional: body-centred cubic Na. A rate is (kT/h) exp(−barrier/kT), with that prefactor assumed, for a guest that is already at the start. It ignores the hop back, and so is no rate of diffusion. Neighbours lie within 0.45 Å of the sum of the two covalent radii. Charges and volumes are Bader's, and are null where the program warned of unstable basins at or beside the guest, and for Be, whose charges proved erratic. Moments are Hirshfeld's, and in a host that is otherwise no magnet a small one on the cell alone may be an artefact. atoms_near lists those within 3.6 Å of the guest, by their x, y and z from it in Å. band is at the one k-point, and gives each image's distance of the guest from its start in Å, and its energy in eV. Of the other bands, an unfinished one was usually stopped as too high, so its top is no saddle, and one to no well ends under 0.05 eV below its top. band's_warnings are the program's own codes. estimated_change_at_a_relaxed_volume_eV comes from the pressures and the bulk modulus, and isn't included in any value.", "lab_check": "This missed its check. In 16 scored cases in glasses of metals alone, the main method's mean barrier was on average 48% from the measured activation energy of diffusion (Hahn et al., 1987; Dörner and Mehrer, 1991; Sharma et al., 1994; Faupel et al., 2003; Rigoni et al., 2024), and too low in all, where our mark was 20%. So these single hops' barriers and rates shouldn't be taken for those of long-range diffusion. Changes between guests in one glass were off by a mean of 0.18 eV, or 65% of their measured size, and 8 of the 8 over 0.3 eV had the right sign. Ag's mean barrier in CuZr was 32% over a doubtful measurement that we had set aside beforehand. No solution energy was checked.", "known_errors": "Sites differ, so in nitrides and carbides a case's mean solution energy has a standard error of about 0.24 eV (34% of its typical size), and its mean barrier one of 0.23 eV (18%). In other hosts those are 0.16 eV (26%) and 0.18 eV (16%). A missed path leaves a barrier too high, and a missed site leaves a solution energy too high and usually its barrier too low. A settling of the glass that no run exposed counts as binding, and leaves a solution energy too low. The later rounds of the search lowered the first round's top by over 0.1 eV in 161 of 791 voids. In 5% of hops the motion across the top is chiefly the host's, so the barrier of the guest's own step may differ. In 15 cases, a search twice as hard from another seed moved 90 solution energies by a mean of 0.24 eV (31% of their mean size): 22 down and 14 up by over 0.1 eV, and at worst by 2.0. It moved 88 barriers by a mean of 0.29 eV (22% of their mean size): 22 down and 24 up by over 0.1 eV, and at worst by 2.5. It moved those 15 cases' mean barriers by a mean of 0.16 eV (12% of their mean size). Going from the one k-point to the mesh moved 1309 barriers of voids and vacancies by a mean of 0.05 eV (5% of their mean size), and a 3×3×3 mesh then moved 16 voids' barriers by a mean of 0.02 eV (1% of their mean size). VASP's r²SCAN, on the same structures, differed from 23 barriers by a mean of 0.005 eV (0.5% of their mean size). The test of a top's order left 13 voids' barriers unchanged, 12 of them in metallic glasses. Three more, in trial cells of nitrides, gave no comparison, as the repeat found a lower start. No larger cell was tried.", "the_host": {"cells": "3 periodic cells with no surface, chosen from four or five for a low energy and no strong Bragg peak, though so small a cell can be partly ordered or demixed. Learned potentials quenched them from the melt (NEP89, under 1 GPa, at about 100 K/ps; PET-MAD-S 1.6 at about 60 K/ps). The learned PET-MAD-S 1.6 annealed each briefly and kept whichever of 460 or more local disturbances, swaps of unlike atoms among them, lowered it, and r²SCAN relaxed it to about zero stress. Such a glass can still settle further, and a deposited film can be more porous, less pure or crystalline.", "atoms_in_a_cell": {"Ru": 70, "Ta": 30}, "in_r²SCAN_without_spin": {"density_g_cm3": 13.65, "one_cell's_rough_bulk_modulus_GPa": 280, "states_at_the_Fermi_level_per_eV_and_atom": 0.82, "mean_Bader_charges_e": {"Ru": -0.55, "Ta": 1.28}}}, "over_the_voids": {"solution_energy_eV": {"count": 6, "mean": {"r²SCAN": 2.68, "PBEsol": 2.75, "RPBE": 2.73}, "r²SCAN's_range": [1.77, 3.58], "r²SCAN's_standard_error": 0.3, "methods'_agreement_beyond_0.05_eV": {"on_each_member's_sign": {"agree": 6, "disagree": 0}, "on_each_pair's_order": {"agree": 13, "disagree": 0, "too_close_to_tell": 2}}}, "barrier_eV": {"count": 6, "mean": {"PBEsol": 1.9, "RPBE": 1.66}, "r²SCAN's_standard_error": 0.39, "methods'_agreement_beyond_0.05_eV": {"on_each_member's_sign": {"agree": 6, "disagree": 0}, "on_each_pair's_order": {"agree": 15, "disagree": 0}}}, "top_over_the_element_eV": {"count": 6, "mean": {"r²SCAN": 4.43, "PBEsol": 4.64, "RPBE": 4.38}, "r²SCAN's_range": [3.08], "r²SCAN's_standard_error": 0.31, "methods'_agreement_beyond_0.05_eV": {"on_each_member's_sign": {"agree": 6, "disagree": 0}, "on_each_pair's_order": {"agree": 14, "disagree": 0, "too_close_to_tell": 1}}}}, "voids": [{"cell": 1, "solution_energy_eV": {"r²SCAN": 3.58, "PBEsol": 3.74, "RPBE": 3.6}, "barrier_eV": {"r²SCAN": 0.96, "PBEsol": 1.11, "RPBE": 0.93}, "top_over_the_element_eV": {"r²SCAN": 4.55, "PBEsol": 4.85, "RPBE": 4.52}, "end_over_start_eV": {"r²SCAN": 0.31, "PBEsol": 0.48, "RPBE": 0.42}, "log10_of_the_hop's_rate_per_s": {"100 °C": {"r²SCAN": -0.1, "PBEsol": -2.1, "RPBE": 0.4, "spread": 2.5}, "400 °C": {"r²SCAN": 5.9, "PBEsol": 4.8, "RPBE": 6.2, "spread": 1.4}}, "in_r²SCAN": {"start's_distance_from_the_void_Å": 1.4, "at_the_start": {"neighbours": {"Ru": {"count": 7, "shortest_Å": 2.58, "mean_Å": 2.89}, "Ta": {"count": 5, "shortest_Å": 2.61, "mean_Å": 2.84}}, "charge_e": 0.7, "volume_Å³": 6.5, "moment_μB": 0.0, "atoms_near": "Ru 2.37 0.47 -0.92; Ru -0.42 -0.94 2.38; Ta -1.81 -0.53 -1.80; Ta 0.92 2.25 1.03; Ru 2.36 -0.38 1.49; Ta 1.27 -2.42 -0.74; Ta -2.60 -0.60 1.16; Ru -0.22 1.47 -2.61; Ru -1.21 -2.80 0.22; Ru -1.45 1.78 2.03; Ru 0.74 -0.99 -2.86; Ta -2.22 2.27 -0.45"}, "host_atoms_displaced_over_1_Å_at_the_start": {"Ru": 1}, "rise_in_the_cell's_pressure_on_insertion_GPa": 3.06, "estimated_change_at_a_relaxed_volume_eV": {"solution_energy": -0.16, "barrier": -0.16}, "at_the_top": {"neighbours": {"Ru": {"count": 8, "shortest_Å": 2.5, "mean_Å": 2.9}, "Ta": {"count": 5, "shortest_Å": 2.62, "mean_Å": 3.16}}, "charge_e": 0.72, "volume_Å³": 6.8, "moment_μB": 0.0, "atoms_near": "Ru 0.55 1.45 -1.96; Ru -1.25 -0.92 1.98; Ta 1.71 -0.26 1.97; Ru -1.53 -0.29 -2.17; Ru 1.14 -1.28 -2.27; Ta -1.73 2.21 -0.91; Ta -0.45 -2.85 -0.95; Ru 1.51 2.63 0.35; Ru 0.13 1.78 2.61; Ru 0.53 -2.76 1.47; Ru -3.23 -0.03 0.46; Ru 3.33 1.27 -0.52; Ta 3.28 -1.32 -0.67"}, "moving_most_across_the_top": "the guest", "at_the_end": {"neighbours": {"Ru": {"count": 8, "shortest_Å": 2.45, "mean_Å": 2.79}, "Ta": {"count": 5, "shortest_Å": 2.49, "mean_Å": 3.11}}, "charge_e": 0.7, "volume_Å³": 6.2, "moment_μB": 0.0}, "jump_Å": 3.79, "neighbours_left_behind": 8, "other_atoms_that_moved_over_1_Å": ["Ru 1.3", "Ta 1.3", "Ru 1.2"], "band": [[0.0, 0.0], [0.6, 0.08], [1.1, 0.33], [1.9, 0.55], [2.7, 1.02], [3.4, 0.85], [3.8, 0.57]], "other_bands'_tops_eV": ["1.03", "1.03", "1.04", "1.44 (unfinished)", "1.61 (unfinished)", "1.71 (unfinished)"], "moved_with_spin": false, "rise_in_the_cell's_pressure_from_start_to_top_GPa": 1.25}}, {"cell": 1, "doubts": ["Some of these results are doubtful; see the notes after them."], "barrier_eV": {"PBEsol": 0.91, "RPBE": 0.61}, "end_over_start_eV": {"PBEsol": 0.85, "RPBE": 0.57}, "log10_of_the_hop's_rate_per_s": {"100 °C": {"r²SCAN": 4.7, "PBEsol": 0.6, "RPBE": 4.6, "spread": 4.1}, "400 °C": {"r²SCAN": 8.6, "PBEsol": 6.3, "RPBE": 8.6, "spread": 2.3}}, "in_r²SCAN": {"start's_distance_from_the_void_Å": 2.5, "at_the_start": {"neighbours": {"Ru": {"count": 8, "shortest_Å": 2.52, "mean_Å": 2.9}, "Ta": {"count": 5, "shortest_Å": 2.67, "mean_Å": 3.0}}, "charge_e": 0.72, "volume_Å³": 6.5, "moment_μB": 0.0}, "host_atoms_displaced_over_1_Å_at_the_start": {"Ru": 6, "Ta": 2}, "rise_in_the_cell's_pressure_on_insertion_GPa": 3.39, "estimated_change_at_a_relaxed_volume_eV": {"solution_energy": -0.2, "barrier": -0.12}, "at_the_top": {"neighbours": {"Ru": {"count": 8, "shortest_Å": 2.5, "mean_Å": 2.87}, "Ta": {"count": 5, "shortest_Å": 2.74, "mean_Å": 3.15}}, "charge_e": 0.72, "volume_Å³": 6.8, "moment_μB": 0.0, "atoms_near": "Ru 1.87 -0.86 1.43; Ru -0.73 -2.14 -1.14; Ru -0.35 1.83 -1.96; Ta -2.57 0.94 0.02; Ta 0.59 1.71 2.22; Ru 2.58 -0.32 -1.22; Ru 2.49 1.54 0.60; Ru -0.73 2.92 0.45; Ru -1.65 -0.18 -2.63; Ru -1.89 -0.19 2.56; Ta 0.83 -0.99 -3.04; Ta 0.45 -3.29 0.74; Ta -2.44 -2.18 1.10"}, "moving_most_across_the_top": "Ru, 2.7 Å from the guest", "at_the_end": {"neighbours": {"Ru": {"count": 7, "shortest_Å": 2.59, "mean_Å": 2.73}, "Ta": {"count": 4, "shortest_Å": 2.84, "mean_Å": 3.04}}, "charge_e": 0.72, "volume_Å³": 6.7, "moment_μB": 0.0}, "jump_Å": 2.59, "neighbours_left_behind": 7, "other_atoms_that_moved_over_1_Å": ["Ru 2.3", "Ru 1.6", "Ta 1.1"], "band": [[0.0, 0.0], [0.0, 0.2], [0.1, 0.09], [0.4, 0.38], [0.6, 0.59], [1.0, 0.26], [1.3, 0.02], [1.7, 0.29], [2.0, 0.67], [2.6, 0.62]], "other_bands'_tops_eV": ["1.35 (unfinished)", "1.91 (unfinished)"], "moved_with_spin": false, "rise_in_the_cell's_pressure_from_start_to_top_GPa": 0.94}, "notes_on_the_results": {"doubts": ["The end lies under 0.05 eV below the top, on the band or in the single points, so the guest may fall straight back."]}}, {"cell": 2, "solution_energy_eV": {"r²SCAN": 2.67, "RPBE": 2.73}, "barrier_eV": {"r²SCAN": 1.92, "PBEsol": 1.95, "RPBE": 1.73}, "top_over_the_element_eV": {"r²SCAN": 4.59, "PBEsol": 4.64, "RPBE": 4.46}, "end_over_start_eV": {"r²SCAN": 0.42, "PBEsol": 0.55, "RPBE": 0.39}, "log10_of_the_hop's_rate_per_s": {"100 °C": {"r²SCAN": -13.1, "PBEsol": -13.4, "RPBE": -10.5, "spread": 2.9}, "400 °C": {"r²SCAN": -1.2, "PBEsol": -1.4, "RPBE": 0.2, "spread": 1.6}}, "in_r²SCAN": {"start's_distance_from_the_void_Å": 0.6, "at_the_start": {"neighbours": {"Ru": {"count": 6, "shortest_Å": 2.51, "mean_Å": 2.76}, "Ta": {"count": 6, "shortest_Å": 2.65, "mean_Å": 2.99}}, "charge_e": 0.7, "volume_Å³": 6.3, "moment_μB": 0.0}, "host_atoms_displaced_over_1_Å_at_the_start": {"Ru": 1}, "rise_in_the_cell's_pressure_on_insertion_GPa": 2.77, "estimated_change_at_a_relaxed_volume_eV": {"solution_energy": -0.13, "barrier": -0.17}, "at_the_top": {"neighbours": {"Ru": {"count": 10, "shortest_Å": 2.58, "mean_Å": 3.17}, "Ta": {"count": 4, "shortest_Å": 2.6, "mean_Å": 2.99}}, "charge_e": 0.73, "volume_Å³": 7.3, "moment_μB": 0.0, "atoms_near": "Ru 1.62 -0.63 1.91; Ta -1.63 -0.57 -1.94; Ru 1.70 -1.20 -1.76; Ta -1.76 0.78 1.98; Ta 1.52 2.26 0.79; Ru 2.65 0.90 -1.24; Ru -1.62 -2.60 -0.25; Ru 0.33 0.54 -3.10; Ru -2.35 2.41 0.11; Ru -3.36 -0.35 0.26; Ru 0.93 -3.23 -0.48; Ru -0.22 -2.87 1.87; Ru 0.40 1.76 3.01"}, "moving_most_across_the_top": "the guest", "at_the_end": {"neighbours": {"Ru": {"count": 10, "shortest_Å": 2.54, "mean_Å": 3.02}, "Ta": {"count": 4, "shortest_Å": 2.8, "mean_Å": 3.03}}, "charge_e": 0.74, "volume_Å³": 7.0, "moment_μB": 0.0}, "jump_Å": 3.17, "neighbours_left_behind": 6, "other_atoms_that_moved_over_1_Å": ["Ru 2.2", "Ru 1.3"], "band": [[0.0, 0.0], [0.0, 0.18], [0.3, 0.8], [0.5, 1.45], [0.7, 1.51], [1.3, 1.66], [2.2, 1.89], [2.8, 1.64], [3.2, 1.25], [3.2, 0.85], [3.2, 0.44]], "other_bands'_tops_eV": ["1.66 (to no well)", "2.31 (unfinished)", "2.53 (unfinished)", "2.71 (unfinished)", "3.12 (unfinished)"], "moved_with_spin": false, "rise_in_the_cell's_pressure_from_start_to_top_GPa": 1.4}}, {"cell": 2, "took_the_site_of_a_host_atom": "Ru", "barrier_eV": {"PBEsol": 2.82, "RPBE": 2.57}, "end_over_start_eV": {"PBEsol": 2.46, "RPBE": 2.16}, "log10_of_the_hop's_rate_per_s": {"100 °C": {"r²SCAN": -23.6, "PBEsol": -25.2, "RPBE": -21.8, "spread": 3.4}, "400 °C": {"r²SCAN": -7.1, "PBEsol": -8.0, "RPBE": -6.1, "spread": 1.9}}, "in_r²SCAN": {"start's_distance_from_the_void_Å": 1.6, "at_the_start": {"neighbours": {"Ru": {"count": 10, "shortest_Å": 2.56, "mean_Å": 2.86}, "Ta": {"count": 4, "shortest_Å": 2.85, "mean_Å": 3.22}}, "charge_e": 0.73, "volume_Å³": 6.5, "moment_μB": 0.0}, "host_atoms_displaced_over_1_Å_at_the_start": {"Ru": 2}, "rise_in_the_cell's_pressure_on_insertion_GPa": 2.67, "estimated_change_at_a_relaxed_volume_eV": {"solution_energy": -0.12, "barrier": -0.13}, "at_the_top": {"neighbours": {"Ru": {"count": 9, "shortest_Å": 2.59, "mean_Å": 2.81}, "Ta": {"count": 4, "shortest_Å": 2.96, "mean_Å": 3.2}}, "charge_e": 0.73, "volume_Å³": 6.6, "moment_μB": 0.0}, "moving_most_across_the_top": "Ta, 3.0 Å from the guest", "at_the_end": {"neighbours": {"Ru": {"count": 10, "shortest_Å": 2.6, "mean_Å": 2.9}, "Ta": {"count": 4, "shortest_Å": 2.98, "mean_Å": 3.2}}, "charge_e": 0.74, "volume_Å³": 6.8, "moment_μB": 0.0}, "jump_Å": 2.7, "neighbours_left_behind": 8, "other_atoms_that_moved_over_1_Å": ["Ta 2.6", "Ru 2.6"], "band": [[0.0, 0.0], [0.2, 0.4], [0.7, 1.16], [1.3, 2.04], [1.8, 2.41], [2.2, 2.57], [2.3, 2.68], [2.4, 2.52], [2.6, 2.43], [2.7, 2.35], [2.7, 2.22]], "other_bands'_tops_eV": ["3.37 (unfinished)", "3.55 (unfinished)", "3.80 (unfinished)", "3.82 (unfinished)"], "moved_with_spin": false, "rise_in_the_cell's_pressure_from_start_to_top_GPa": 1.16}}, {"cell": 3, "took_the_site_of_a_host_atom": "Ru", "doubts": ["Some of these results are doubtful; see the notes after them."], "solution_energy_eV": {"r²SCAN": 2.24, "PBEsol": 2.27, "RPBE": 2.25}, "barrier_eV": {"PBEsol": 3.08, "RPBE": 2.84}, "top_over_the_element_eV": {"PBEsol": 5.35, "RPBE": 5.1}, "end_over_start_eV": {"PBEsol": 1.62}, "log10_of_the_hop's_rate_per_s": {"100 °C": {"r²SCAN": -27.4, "PBEsol": -28.7, "RPBE": -25.5, "spread": 3.2}, "400 °C": {"r²SCAN": -9.2, "PBEsol": -9.9, "RPBE": -8.1, "spread": 1.8}}, "in_r²SCAN": {"start's_distance_from_the_void_Å": 4.2, "at_the_start": {"neighbours": {"Ru": {"count": 9, "shortest_Å": 2.79, "mean_Å": 3.0}, "Ta": {"count": 4, "shortest_Å": 2.75, "mean_Å": 2.97}}, "charge_e": 0.74, "volume_Å³": 7.1, "moment_μB": 0.0}, "host_atoms_displaced_over_1_Å_at_the_start": {"Ru": 7, "Ta": 1}, "rise_in_the_cell's_pressure_on_insertion_GPa": 3.15, "estimated_change_at_a_relaxed_volume_eV": {"solution_energy": -0.18, "barrier": -0.09}, "at_the_top": {"neighbours": {"Ru": {"count": 9, "shortest_Å": 2.48, "mean_Å": 2.84}, "Ta": {"count": 4, "shortest_Å": 2.68, "mean_Å": 3.29}}, "charge_e": 0.72, "volume_Å³": 6.5, "moment_μB": 0.0}, "moving_most_across_the_top": "Ta, 3.8 Å from the guest", "at_the_end": {"neighbours": {"Ru": {"count": 8, "shortest_Å": 2.54, "mean_Å": 2.84}, "Ta": {"count": 4, "shortest_Å": 2.52, "mean_Å": 2.83}}, "charge_e": 0.7, "volume_Å³": 6.3, "moment_μB": 0.0}, "jump_Å": 3.46, "neighbours_left_behind": 7, "other_atoms_that_moved_over_1_Å": ["Ta 3.6", "Ru 3.2", "Ru 3.1", "Ru 1.5"], "band": [[0.0, 0.0], [0.4, 0.75], [0.8, 1.53], [1.4, 1.47], [1.6, 1.65], [1.6, 1.86], [2.3, 2.25], [2.9, 2.73], [3.2, 2.26], [3.4, 1.84], [3.5, 1.57]], "other_bands'_tops_eV": ["2.95", "2.36 (unfinished)"], "moved_with_spin": false, "rise_in_the_cell's_pressure_from_start_to_top_GPa": 0.72}, "notes_on_the_results": {"doubts": ["Another band, which didn't settle, lay lower."]}}, {"cell": 3, "solution_energy_eV": {"r²SCAN": 1.77, "PBEsol": 1.9, "RPBE": 1.96}, "barrier_eV": {"r²SCAN": 1.31, "PBEsol": 1.5, "RPBE": 1.25}, "top_over_the_element_eV": {"r²SCAN": 3.08, "PBEsol": 3.4, "RPBE": 3.21}, "end_over_start_eV": {"r²SCAN": -0.04, "PBEsol": -0.04, "RPBE": -0.1}, "log10_of_the_hop's_rate_per_s": {"100 °C": {"r²SCAN": -4.8, "PBEsol": -7.4, "RPBE": -4.0, "spread": 3.4}, "400 °C": {"r²SCAN": 3.3, "PBEsol": 1.9, "RPBE": 3.8, "spread": 1.9}}, "host_settled_by_eV": {"r²SCAN": 0.26}, "in_r²SCAN": {"start's_distance_from_the_void_Å": 0.9, "at_the_start": {"neighbours": {"Ru": {"count": 8, "shortest_Å": 2.5, "mean_Å": 2.91}, "Ta": {"count": 5, "shortest_Å": 2.71, "mean_Å": 2.95}}, "charge_e": 0.71, "volume_Å³": 6.4, "moment_μB": 0.0, "atoms_near": "Ru 0.94 -1.24 -1.96; Ru 2.04 1.19 0.89; Ru -0.27 2.03 1.62; Ru 0.74 -2.50 0.40; Ta -2.09 0.51 -1.65; Ta 0.18 -0.62 2.79; Ta -2.10 -1.99 -0.20; Ru -2.36 0.15 1.70; Ta 0.11 2.78 -0.97; Ru 3.00 -1.28 -0.15; Ru 0.02 1.33 -3.02; Ta 2.63 0.91 -1.79; Ru -2.54 2.49 -0.05"}, "host_atoms_displaced_over_1_Å_at_the_start": {"Ru": 6}, "rise_in_the_cell's_pressure_on_insertion_GPa": 2.31, "estimated_change_at_a_relaxed_volume_eV": {"solution_energy": -0.1, "barrier": -0.12}, "at_the_top": {"neighbours": {"Ru": {"count": 8, "shortest_Å": 2.48, "mean_Å": 2.88}, "Ta": {"count": 5, "shortest_Å": 2.89, "mean_Å": 3.06}}, "charge_e": 0.72, "volume_Å³": 6.7, "moment_μB": 0.0, "atoms_near": "Ru 0.28 -1.43 -2.00; Ru -1.36 1.76 1.25; Ru 0.09 -2.63 0.38; Ru 0.92 1.64 1.93; Ta 2.16 0.70 -1.79; Ta -0.49 -0.83 2.75; Ru 2.45 -1.68 -0.23; Ta -0.70 2.71 -1.09; Ru 1.95 -0.97 2.08; Ta -2.65 0.38 -1.51; Ru -0.65 1.11 -3.02; Ta -2.66 -2.12 -0.20; Ru -3.02 -0.11 1.59"}, "moving_most_across_the_top": "Ru, 2.7 Å from the guest", "at_the_end": {"neighbours": {"Ru": {"count": 10, "shortest_Å": 2.58, "mean_Å": 2.93}, "Ta": {"count": 4, "shortest_Å": 2.76, "mean_Å": 2.94}}, "charge_e": 0.73, "volume_Å³": 6.6, "moment_μB": 0.0}, "jump_Å": 2.21, "neighbours_left_behind": 5, "other_atoms_that_moved_over_1_Å": ["Ru 2.6", "Ru 2.5"], "band": [[0.0, 0.0], [0.2, 0.38], [0.5, 1.13], [0.7, 1.22], [1.0, 1.15], [1.2, 1.06], [1.7, 0.95], [1.9, 0.82], [2.2, 0.49], [2.2, 0.13], [2.2, -0.08]], "other_bands'_tops_eV": ["1.40", "1.40 (unfinished)", "2.09 (unfinished)", "2.23 (unfinished)", "2.35 (unfinished)"], "moved_with_spin": false, "rise_in_the_cell's_pressure_from_start_to_top_GPa": 1.22}}], "run_times": ["a search for paths on the learned potential PET-MAD-S 1.6 (101 atoms): 2,953 s on 16 vCPUs (AMD EPYC).", "r²SCAN relaxations and elastic bands in our DFT code, for a guest in a void, 13 runs (101 atoms): 57 to 136 s each on one H100.", "searches for saddles and their ends with a learned potential, and not DFT, 7 runs (101 atoms): 4 to 76 s each on one shared H100.", "a search for paths on the learned potential PET-MAD-S 1.6, 2 runs (101 atoms): 1,468 to 2,775 s each on 4 vCPUs (AMD EPYC).", "searches for lower electronic states, and single points in r²SCAN, PBEsol and RPBE, in our DFT code, 8 runs (100 to 101 atoms): 60 to 156 s each on one H100.", "r²SCAN relaxation of an element's crystal in our DFT code (1 atoms): 8 s on 8 vCPUs (AMD EPYC).", "PBEsol relaxation of an element's crystal in our DFT code (1 atoms): 6 s on 8 vCPUs (AMD EPYC).", "RPBE relaxation of an element's crystal in our DFT code (1 atoms): 7 s on 8 vCPUs (AMD EPYC).", "searches for lower electronic states, and single points in r²SCAN, PBEsol and RPBE, in our DFT code, 2 runs (100 atoms): 44 to 48 s each on one H200."]}